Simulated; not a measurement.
{"formula": "Na2CaUCl8", "space_group": "P2/m", "property": "effective masses", "method": {"name": "r²SCAN+U without spin–orbit coupling or phonons, as the bare bands' conductivity masses, averaged over each edge's carriers at 300 K", "program": "The DFT code and BoltzTraP2 26.3.1"}, "notes": ["A carrier's mass is the harmonic mean over directions.", "The distance to the next band is the least at one k-point, among the states within 0.1 eV of the edge.", "A density-of-states mass is that of one band with both spins which would hold as many carriers.", "The moments are held in their order, which a real crystal may have lost at 300 K. Another order, even of nearly the same energy, can halve or double a heavy mass.", "Values are capped at 50 mₑ. A heavier mass is only rough, and the interpolation's noise can make it far too light.", "These masses can depend strongly on the U, and with the same U two codes differed by a quarter in one of our tests. Real carriers in such a crystal may hop as small polarons, which are left out.", "In reality an actinide's 5f bands are much changed by spin–orbit coupling and by correlation, which are left out, so the figures for any edge that is made of them are only a rough guide.", "Coordinates of k are in the reciprocal axes of the conventional cell.", "The remaining notes are on the crystal's structure and ground state.", "The ground state's moments on uranium are the spins alone, without the orbital moments that spin–orbit coupling brings. The real moments on uranium, and their order, may be quite different, or they may vanish.", "In our tests on UO₂, CeO₂ and CeF₃, the gap in r²SCAN+U was about 1 to 3 eV too narrow (against the measured gaps in Chen and Kaltsoyannis, J. Phys. Chem. C 126, 11426, 2022; Lukens et al., Chemical Science, 2023; and Itoh et al., Journal of Luminescence, 2009).", "With spin–orbit coupling a gap in r²SCAN+U is usually too narrow, so it needn't be nearer the real one than the gap without.", "r²SCAN+U can choose the wrong magnetic order, or give one to a crystal that really has none."], "caution": "Some of these results are doubtful; see the notes after them.", "structure": {"cell": {"a": 6.322, "b": 8.321, "c": 6.528, "beta": 92.77}, "sites": [["Na", "2i", 0, 0.2343, 0], ["Ca", "1g", 0.5, 0, 0.5], ["U", "1h", 0.5, 0.5, 0.5], ["Cl", "2m", 0.2336, 0, 0.1793], ["Cl", "2n", 0.2339, 0.5, 0.1799], ["Cl", "4o", 0.2777, 0.2649, 0.6608]], "relaxed_in": "r²SCAN+U (U = 1 eV on uranium)", "starting_structure": "a calculated one from the Alexandria database"}, "values": {"electron_mass_mₑ": 24, "electron_masses_by_direction_mₑ": {"along b": 15, "at 2° from [101]": 20, "at 4° from [10−1]": "over 50"}, "electron_density_of_states_mass_mₑ": 13, "effective_density_of_conduction_states_at_300_K_per_cm3": 1.2e+21, "conduction_bottom_at": "zone-boundary point k = (0.5, 0.5, −0.5)", "distance_to_the_next_conduction_band_of_its_spin_eV": 0.0, "distance_to_the_conduction_bottom_of_the_other_spin_eV": 0.93, "hole_mass_mₑ": 35, "hole_masses_by_direction_mₑ": {"at 2° from c": 17, "at 2° from the normal to the bc plane": 48, "along b": "over 50"}, "hole_density_of_states_mass_mₑ": 9.0, "effective_density_of_valence_states_at_300_K_per_cm3": 6.7e+20, "valence_top_at": "zone-boundary point k = (0.5, 0, −0.5)", "distance_to_the_next_valence_band_of_its_spin_eV": 0.0, "distance_to_the_valence_top_of_the_other_spin_eV": 0.51}, "ground_state": {"method": "r²SCAN+U", "program": "dft", "energy_above_hull_meV_per_atom": 32, "magnetic_order": "ferromagnetic", "kind_of_order_is_decided_in_this_method": false}, "notes_on_the_results": {"notes": ["Electrons, whose edge lies at the zone-boundary point k = (0.5, 0.5, −0.5): 14.6 mₑ along b, 19.8 at 2° from [101] and 180 at 4° from [10−1], with a harmonic mean of 24.1. Their density-of-states mass, that of one band with both spins which would hold as many carriers as all their valleys do, is 13.0 mₑ. At the edge's own wavevector, the next band of its spin lies 0.13 eV higher. Among the states within 0.1 eV of the edge, that vertical distance falls to zero. The other spin's edge lies about 0.93 eV higher.", "Holes, whose edge lies at the zone-boundary point k = (0.5, 0, −0.5): 17.4 mₑ at 2° from c, 48.4 at 2° from the normal to the bc plane and 140 along b, with a harmonic mean of 35.3. Their density-of-states mass, that of one band with both spins which would hold as many carriers as all their valleys do, is 8.95 mₑ. At the edge's own wavevector, the next band of its spin lies 0.13 eV lower. Among the states within 0.1 eV of the edge, that vertical distance falls to zero. The other spin's edge lies about 0.51 eV lower.", "HSE06 puts the conduction bottom at zone-boundary point k = (0, 0, 0.5), so the electrons' masses may differ from these.", "The gap of these bands, 1.85 eV, is well under HSE06's, 3.23, so their edges may be other states than the real ones, or have other shapes.", "The remaining notes are on the crystal's structure and ground state.", "The magnetic order is undecided, since the lowest states are too close to rank with confidence."], "on_the_method": {"known_error": "We have no test on magnets or on bands as narrow as its electrons' and holes', whose masses depend strongly on the functional and the U, and whose real carriers often hop as small polarons."}}, "run_times": {"this_property": ["r²SCAN+U single point with band energies, 4 runs (12 atoms, 120 k-points, spin-polarised): from 32 s (bands at 52 k-points) to 60 s (bands at 253 k-points) on 16 vCPUs (Intel Xeon), summing to 3.5 min.", "BoltzTraP2, band interpolation and Boltzmann transport (12 atoms, 4 bands, 269 irreducible k-points): 2 s on 4 vCPUs (Intel Xeon).", "Together these used 56 vCPU-minutes."]}}